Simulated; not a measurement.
{"series": "Responses to fields and strains: Fluorite oxides, in a cell of 32 formula units, stress-free", "what_changes": "the host", "about": "These values are gathered from the members' own records, and the series may have further members that aren't given here. A pair of members is compared in the methods that have both. The methods disagree on it if two put it in opposite orders, each by more than any stated margin, and it's otherwise too close to tell if one is within that margin. Signs are counted likewise. A percentage is null where the mean size is within the margin. Agreement between methods doesn't show that they're right.", "quantities": [{"quantity": "the polar phase's mean static permittivity", "methods_and_checks": ["DFT, for one domain at 0 K, from structures that the learned potential PET-MAD proposed. Each functional has its own relaxations. Against measurements, the static permittivity of stress-free cells in r²SCAN+rVV10 had errors of −31 to +145% (8 values) in HfO2 and its alloys and −11 to +27% (6 values) in ZrO2 and its alloys."], "members": [{"member": "HfO2", "r²SCAN+rVV10": 20.9, "r²SCAN": 21.6, "PBEsol": 22.3, "LDA": 21.1, "HSE06": 20.8}, {"member": "Hf0.75Zr0.25O2", "r²SCAN+rVV10": 21.9, "r²SCAN": 22.6, "PBEsol": 23.2, "LDA": 21.9, "HSE06": 21.7}, {"member": "Hf0.5Zr0.5O2", "r²SCAN+rVV10": 22.9, "r²SCAN": 23.6, "PBEsol": 24.2, "LDA": 22.7, "HSE06": 22.7}, {"member": "Hf0.25Zr0.75O2", "r²SCAN+rVV10": 23.9, "r²SCAN": 24.7, "PBEsol": 25.3, "LDA": 23.6, "HSE06": 23.7}, {"member": "ZrO2", "r²SCAN+rVV10": 25.0, "r²SCAN": 25.8, "PBEsol": 26.4, "LDA": 24.5, "HSE06": 24.8}], "agreement": {"margin": 0.2, "all methods": {"on_each_member's_sign": {"agree": 5, "disagree": 0}, "on_each_pair's_order": {"agree": 10, "disagree": 0}}, "r²SCAN against r²SCAN+rVV10": {"on_each_member's_sign": {"agree": 5, "disagree": 0}, "on_each_pair's_order": {"agree": 10, "disagree": 0}, "mean_difference": 0.74, "mean_absolute_difference_as_percent_of_the_mean_size": 3.2, "mean_absolute_difference_in_changes_between_members_as_percent_of_their_mean_size": 2.9}, "PBEsol against r²SCAN+rVV10": {"on_each_member's_sign": {"agree": 5, "disagree": 0}, "on_each_pair's_order": {"agree": 10, "disagree": 0}, "mean_difference": 1.36, "mean_absolute_difference_as_percent_of_the_mean_size": 5.9, "mean_absolute_difference_in_changes_between_members_as_percent_of_their_mean_size": 2.9}, "LDA against r²SCAN+rVV10": {"on_each_member's_sign": {"agree": 5, "disagree": 0}, "on_each_pair's_order": {"agree": 10, "disagree": 0}, "mean_difference": -0.16, "mean_absolute_difference_as_percent_of_the_mean_size": 1.0, "mean_absolute_difference_in_changes_between_members_as_percent_of_their_mean_size": 16.7}, "HSE06 against r²SCAN+rVV10": {"on_each_member's_sign": {"agree": 5, "disagree": 0}, "on_each_pair's_order": {"agree": 10, "disagree": 0}, "mean_difference": -0.18, "mean_absolute_difference_as_percent_of_the_mean_size": 0.8, "mean_absolute_difference_in_changes_between_members_as_percent_of_their_mean_size": 2.0}}}, {"quantity": "the polar phase's e33, in C/m²", "methods_and_checks": ["DFT, for one domain at 0 K, from structures that the learned potential PET-MAD proposed. Each functional has its own relaxations. Signs are for an axis along the polarisation, as counted from the fluorite structure. This quantity wasn't checked against measurements in HfO2 or ZrO2."], "members": [{"member": "HfO2", "r²SCAN+rVV10": -1.4, "r²SCAN": -1.27, "PBEsol": -1.34, "LDA": -1.47, "HSE06": -1.3}, {"member": "Hf0.75Zr0.25O2", "r²SCAN+rVV10": -1.46, "r²SCAN": -1.32, "PBEsol": -1.39, "LDA": -1.54, "HSE06": -1.32}, {"member": "Hf0.5Zr0.5O2", "r²SCAN+rVV10": -1.52, "r²SCAN": -1.37, "PBEsol": -1.44, "LDA": -1.61, "HSE06": -1.35}, {"member": "Hf0.25Zr0.75O2", "r²SCAN+rVV10": -1.59, "r²SCAN": -1.43, "PBEsol": -1.5, "LDA": -1.69, "HSE06": -1.38}, {"member": "ZrO2", "r²SCAN+rVV10": -1.66, "r²SCAN": -1.48, "PBEsol": -1.56, "LDA": -1.78, "HSE06": -1.41}], "agreement": {"margin": 0.015, "all methods": {"on_each_member's_sign": {"agree": 5, "disagree": 0}, "on_each_pair's_order": {"agree": 10, "disagree": 0}}, "r²SCAN against r²SCAN+rVV10": {"on_each_member's_sign": {"agree": 5, "disagree": 0}, "on_each_pair's_order": {"agree": 10, "disagree": 0}, "mean_difference": 0.152, "mean_absolute_difference_as_percent_of_the_mean_size": 10.0, "mean_absolute_difference_in_changes_between_members_as_percent_of_their_mean_size": 18.5}, "PBEsol against r²SCAN+rVV10": {"on_each_member's_sign": {"agree": 5, "disagree": 0}, "on_each_pair's_order": {"agree": 10, "disagree": 0}, "mean_difference": 0.08, "mean_absolute_difference_as_percent_of_the_mean_size": 5.2, "mean_absolute_difference_in_changes_between_members_as_percent_of_their_mean_size": 15.4}, "LDA against r²SCAN+rVV10": {"on_each_member's_sign": {"agree": 5, "disagree": 0}, "on_each_pair's_order": {"agree": 10, "disagree": 0}, "mean_difference": -0.092, "mean_absolute_difference_as_percent_of_the_mean_size": 6.0, "mean_absolute_difference_in_changes_between_members_as_percent_of_their_mean_size": 18.5}, "HSE06 against r²SCAN+rVV10": {"on_each_member's_sign": {"agree": 5, "disagree": 0}, "on_each_pair's_order": {"agree": 10, "disagree": 0}, "mean_difference": 0.174, "mean_absolute_difference_as_percent_of_the_mean_size": 11.4, "mean_absolute_difference_in_changes_between_members_as_percent_of_their_mean_size": 56.9}}}, {"quantity": "the polar phase's d33 with its plane clamped, in pm/V", "methods_and_checks": ["DFT, for one domain at 0 K, from structures that the learned potential PET-MAD proposed. Each functional has its own relaxations. Signs are for an axis along the polarisation, as counted from the fluorite structure. This quantity wasn't checked against measurements in HfO2 or ZrO2."], "members": [{"member": "HfO2", "r²SCAN+rVV10": -3.42, "r²SCAN": -3.1, "PBEsol": -3.42, "LDA": -3.64, "HSE06": -3.11}, {"member": "Hf0.75Zr0.25O2", "r²SCAN+rVV10": -3.64, "r²SCAN": -3.28, "PBEsol": -3.61, "LDA": -3.89, "HSE06": -3.21}, {"member": "Hf0.5Zr0.5O2", "r²SCAN+rVV10": -3.88, "r²SCAN": -3.48, "PBEsol": -3.82, "LDA": -4.16, "HSE06": -3.32}, {"member": "Hf0.25Zr0.75O2", "r²SCAN+rVV10": -4.15, "r²SCAN": -3.69, "PBEsol": -4.05, "LDA": -4.45, "HSE06": -3.43}, {"member": "ZrO2", "r²SCAN+rVV10": -4.43, "r²SCAN": -3.9, "PBEsol": -4.29, "LDA": -4.76, "HSE06": -3.56}], "agreement": {"margin": 0.05, "all methods": {"on_each_member's_sign": {"agree": 5, "disagree": 0}, "on_each_pair's_order": {"agree": 10, "disagree": 0}}, "r²SCAN against r²SCAN+rVV10": {"on_each_member's_sign": {"agree": 5, "disagree": 0}, "on_each_pair's_order": {"agree": 10, "disagree": 0}, "mean_difference": 0.414, "mean_absolute_difference_as_percent_of_the_mean_size": 10.6, "mean_absolute_difference_in_changes_between_members_as_percent_of_their_mean_size": 20.6}, "PBEsol against r²SCAN+rVV10": {"on_each_member's_sign": {"agree": 5, "disagree": 0}, "on_each_pair's_order": {"agree": 10, "disagree": 0}, "mean_difference": 0.066, "mean_absolute_difference_as_percent_of_the_mean_size": 1.7, "mean_absolute_difference_in_changes_between_members_as_percent_of_their_mean_size": 13.8}, "LDA against r²SCAN+rVV10": {"on_each_member's_sign": {"agree": 5, "disagree": 0}, "on_each_pair's_order": {"agree": 10, "disagree": 0}, "mean_difference": -0.276, "mean_absolute_difference_as_percent_of_the_mean_size": 7.1, "mean_absolute_difference_in_changes_between_members_as_percent_of_their_mean_size": 10.7}, "HSE06 against r²SCAN+rVV10": {"on_each_member's_sign": {"agree": 5, "disagree": 0}, "on_each_pair's_order": {"agree": 10, "disagree": 0}, "mean_difference": 0.578, "mean_absolute_difference_as_percent_of_the_mean_size": 14.8, "mean_absolute_difference_in_changes_between_members_as_percent_of_their_mean_size": 55.7}}}, {"quantity": "the tetragonal phase's mean static permittivity", "methods_and_checks": ["DFT, for one domain at 0 K, from structures that the learned potential PET-MAD proposed. Each functional has its own relaxations. Against measurements, the static permittivity of stress-free cells in r²SCAN+rVV10 had errors of −31 to +145% (8 values) in HfO2 and its alloys and −11 to +27% (6 values) in ZrO2 and its alloys."], "members": [{"member": "HfO2", "r²SCAN+rVV10": 79.6, "r²SCAN": 122.1, "PBEsol": 85.4, "LDA": 56.2, "HSE06": 81.3}, {"member": "Hf0.75Zr0.25O2", "r²SCAN+rVV10": 68.9, "r²SCAN": 96.3, "PBEsol": 72.9, "LDA": 50.6, "HSE06": 71.1}, {"member": "Hf0.5Zr0.5O2", "r²SCAN+rVV10": 60.2, "r²SCAN": 77.3, "PBEsol": 63.4, "LDA": 46.2, "HSE06": 62.9}, {"member": "Hf0.25Zr0.75O2", "r²SCAN+rVV10": 53.5, "r²SCAN": 65.2, "PBEsol": 56.6, "LDA": 42.8, "HSE06": 56.9}, {"member": "ZrO2", "r²SCAN+rVV10": 48.7, "r²SCAN": 56.8, "PBEsol": 51.5, "LDA": 40.2, "HSE06": 52.3}], "agreement": {"margin": 0.6, "all methods": {"on_each_member's_sign": {"agree": 5, "disagree": 0}, "on_each_pair's_order": {"agree": 10, "disagree": 0}}, "r²SCAN against r²SCAN+rVV10": {"on_each_member's_sign": {"agree": 5, "disagree": 0}, "on_each_pair's_order": {"agree": 10, "disagree": 0}, "mean_difference": 21.4, "mean_absolute_difference_as_percent_of_the_mean_size": 34.4, "mean_absolute_difference_in_changes_between_members_as_percent_of_their_mean_size": 109.5}, "PBEsol against r²SCAN+rVV10": {"on_each_member's_sign": {"agree": 5, "disagree": 0}, "on_each_pair's_order": {"agree": 10, "disagree": 0}, "mean_difference": 3.78, "mean_absolute_difference_as_percent_of_the_mean_size": 6.1, "mean_absolute_difference_in_changes_between_members_as_percent_of_their_mean_size": 8.9}, "LDA against r²SCAN+rVV10": {"on_each_member's_sign": {"agree": 5, "disagree": 0}, "on_each_pair's_order": {"agree": 10, "disagree": 0}, "mean_difference": -15.0, "mean_absolute_difference_as_percent_of_the_mean_size": 24.1, "mean_absolute_difference_in_changes_between_members_as_percent_of_their_mean_size": 48.4}, "HSE06 against r²SCAN+rVV10": {"on_each_member's_sign": {"agree": 5, "disagree": 0}, "on_each_pair's_order": {"agree": 10, "disagree": 0}, "mean_difference": 2.72, "mean_absolute_difference_as_percent_of_the_mean_size": 4.4, "mean_absolute_difference_in_changes_between_members_as_percent_of_their_mean_size": 6.5}}}, {"quantity": "the monoclinic phase's mean static permittivity", "methods_and_checks": ["DFT, for one domain at 0 K, from structures that the learned potential PET-MAD proposed. Each functional has its own relaxations. Against measurements, the static permittivity of stress-free cells in r²SCAN+rVV10 had errors of −31 to +145% (8 values) in HfO2 and its alloys and −11 to +27% (6 values) in ZrO2 and its alloys."], "members": [{"member": "HfO2", "r²SCAN+rVV10": 17.3, "r²SCAN": 17.6, "PBEsol": 18.2, "LDA": 17.5, "HSE06": 17.0}, {"member": "Hf0.75Zr0.25O2", "r²SCAN+rVV10": 17.9, "r²SCAN": 18.2, "PBEsol": 18.8, "LDA": 18.0, "HSE06": 17.5}, {"member": "Hf0.5Zr0.5O2", "r²SCAN+rVV10": 18.5, "r²SCAN": 18.8, "PBEsol": 19.4, "LDA": 18.5, "HSE06": 18.1}, {"member": "Hf0.25Zr0.75O2", "r²SCAN+rVV10": 19.1, "r²SCAN": 19.5, "PBEsol": 20.0, "LDA": 19.0, "HSE06": 18.7}, {"member": "ZrO2", "r²SCAN+rVV10": 19.8, "r²SCAN": 20.1, "PBEsol": 20.6, "LDA": 19.5, "HSE06": 19.2}], "agreement": {"margin": 0.2, "all methods": {"on_each_member's_sign": {"agree": 5, "disagree": 0}, "on_each_pair's_order": {"agree": 10, "disagree": 0}}, "r²SCAN against r²SCAN+rVV10": {"on_each_member's_sign": {"agree": 5, "disagree": 0}, "on_each_pair's_order": {"agree": 10, "disagree": 0}, "mean_difference": 0.32, "mean_absolute_difference_as_percent_of_the_mean_size": 1.7, "mean_absolute_difference_in_changes_between_members_as_percent_of_their_mean_size": 3.2}, "PBEsol against r²SCAN+rVV10": {"on_each_member's_sign": {"agree": 5, "disagree": 0}, "on_each_pair's_order": {"agree": 10, "disagree": 0}, "mean_difference": 0.88, "mean_absolute_difference_as_percent_of_the_mean_size": 4.8, "mean_absolute_difference_in_changes_between_members_as_percent_of_their_mean_size": 3.2}, "LDA against r²SCAN+rVV10": {"on_each_member's_sign": {"agree": 5, "disagree": 0}, "on_each_pair's_order": {"agree": 10, "disagree": 0}, "mean_difference": -0.02, "mean_absolute_difference_as_percent_of_the_mean_size": 0.8, "mean_absolute_difference_in_changes_between_members_as_percent_of_their_mean_size": 19.4}, "HSE06 against r²SCAN+rVV10": {"on_each_member's_sign": {"agree": 5, "disagree": 0}, "on_each_pair's_order": {"agree": 10, "disagree": 0}, "mean_difference": -0.42, "mean_absolute_difference_as_percent_of_the_mean_size": 2.3, "mean_absolute_difference_in_changes_between_members_as_percent_of_their_mean_size": 9.7}}}]}